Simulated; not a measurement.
{"formula": "AgAu4Zn8", "space_group": "Pmm2", "property": "electric field gradients and quadrupole couplings", "method": {"name": "r²SCAN", "program": "dft", "known_error": "These runs use's own PAW data, which differ from the ground state's."}, "notes": ["The gradients are for atoms at rest. Vzz is the tensor's principal value of largest size. A coupling is the size of eQVzz/h, for the isotope's tabulated quadrupole moment Q (Stone, IAEA, INDC(NDS)-0833, 2021). A site's number counts its element's sites in the structure's order.", "Spin–orbit coupling is left out, which can move the gradients at and beside Au. In our tests it moved some heavy elements' by next to nothing, and Bi's in Bi₂Se₃ by over half."], "caution": "Some of these results are doubtful; see the notes after them.", "structure": {"cell": {"a": 2.906, "b": 4.282, "c": 16.521}, "sites": [["Ag", "1a", 0, 0, 0], ["Au", "1a", 0, 0, 0.2697], ["Au", "1b", 0, 0.5, 0.4585], ["Au", "1c", 0.5, 0, 0.7028], ["Au", "1d", 0.5, 0.5, 0.9018], ["Zn", "1a", 0, 0, 0.562], ["Zn", "1a", 0, 0, 0.8446], ["Zn", "1b", 0, 0.5, 0.1067], ["Zn", "1b", 0, 0.5, 0.7502], ["Zn", "1c", 0.5, 0, 0.136], ["Zn", "1c", 0.5, 0, 0.4139], ["Zn", "1d", 0.5, 0.5, 0.3088], ["Zn", "1d", 0.5, 0.5, 0.5997]], "relaxed_in": "r²SCAN", "starting_structure": "a calculated one from the Alexandria database"}, "values": {"sites": {"Ag": {"Vzz_1e21_V_per_m2": 2.92, "asymmetry": 0.97}, "Au1": {"Vzz_1e21_V_per_m2": -14.7, "asymmetry": 0.23, "Vzz_axis": "along a (towards a neighbouring Au)", "isotope": "197Au", "quadrupole_coupling_size_MHz": 194, "highest_NQR_line_MHz": 97.8}, "Au2": {"Vzz_1e21_V_per_m2": 5.36, "asymmetry": 0.76, "Vzz_axis": "along c", "isotope": "197Au", "quadrupole_coupling_size_MHz": 70.9, "highest_NQR_line_MHz": 38.7}, "Au3": {"Vzz_1e21_V_per_m2": 2.49, "asymmetry": 0.92, "Vzz_axis": "along b", "isotope": "197Au", "quadrupole_coupling_size_MHz": 33.0, "highest_NQR_line_MHz": 18.7}, "Au4": {"Vzz_1e21_V_per_m2": 18.9, "asymmetry": 0.89, "Vzz_axis": "along c", "isotope": "197Au", "quadrupole_coupling_size_MHz": 251, "highest_NQR_line_MHz": 141}, "Zn1": {"Vzz_1e21_V_per_m2": 1.42, "asymmetry": 0.36, "isotope": "67Zn", "quadrupole_coupling_size_MHz": 4.18, "highest_NQR_line_MHz": 1.22}, "Zn2": {"Vzz_1e21_V_per_m2": 2.72, "asymmetry": 0.55, "isotope": "67Zn", "quadrupole_coupling_size_MHz": 8.03, "highest_NQR_line_MHz": 2.29}, "Zn3": {"Vzz_1e21_V_per_m2": 6.78, "asymmetry": 0.41, "isotope": "67Zn", "quadrupole_coupling_size_MHz": 20.0, "highest_NQR_line_MHz": 5.82}, "Zn4": {"Vzz_1e21_V_per_m2": -3.55, "asymmetry": 0.81, "isotope": "67Zn", "quadrupole_coupling_size_MHz": 10.5, "highest_NQR_line_MHz": 2.85}, "Zn5": {"Vzz_1e21_V_per_m2": -1.36, "asymmetry": 0.45, "isotope": "67Zn", "quadrupole_coupling_size_MHz": 4.0, "highest_NQR_line_MHz": 1.16}, "Zn6": {"Vzz_1e21_V_per_m2": -2.4, "asymmetry": 0.75, "isotope": "67Zn", "quadrupole_coupling_size_MHz": 7.08, "highest_NQR_line_MHz": 1.95}, "Zn7": {"Vzz_1e21_V_per_m2": 3.67, "asymmetry": 0.98, "isotope": "67Zn", "quadrupole_coupling_size_MHz": 10.8, "highest_NQR_line_MHz": 2.87}, "Zn8": {"Vzz_1e21_V_per_m2": 1.94, "asymmetry": 0.88, "isotope": "67Zn", "quadrupole_coupling_size_MHz": 5.73, "highest_NQR_line_MHz": 1.54}}}, "ground_state": {"method": "r²SCAN", "program": "dft", "energy_above_hull_meV_per_atom": 63, "magnetic_order": "none"}, "notes_on_the_results": {"notes": ["At Au1, a coarser mesh of k-points changes the gradient by 5%.", "By Löwdin's projections in the DFT code, Au1's d orbitals hold 9.78 electrons, and dxy + dx²−y² − (dxz + dyz)/2 − dz² is +0.02, with z along the axis of Vzz; Au2's d orbitals hold 9.77 electrons, and dxy + dx²−y² − (dxz + dyz)/2 − dz² is 0.00, with z along the axis of Vzz; Au4's d orbitals hold 9.79 electrons, and dxy + dx²−y² − (dxz + dyz)/2 − dz² is −0.03, with z along the axis of Vzz. These counts move charge from anions to cations, so they compare only between sites with like neighbours, and to about 0.03 electron. A positive imbalance makes Vzz more positive, but uneven p orbitals, which aren't counted, often outweigh it.", "The gradient at Au1, Au2, Au3 and Au4 is less sure than the known error says. Those of linear gold(I) were 11 to 38% too small, and those of square-planar gold(III) up to 1.9 mm/s off, most of all where the measured one is near zero.", "At Ag, Zn1, Zn2, Zn3, Zn4, Zn5, Zn6, Zn7 and Zn8, a coarser mesh of k-points may change the gradient by up to a quarter, or by 0.04 × 10²¹ V/m² where it is small.", "Where the asymmetry is near 1, Vzz's sign and axis say little."]}, "run_times": {"this_property": ["r²SCAN single point with electric field gradients (13 atoms, 918 k-points): 2.6 min on 4 vCPUs (Intel Xeon).", "r²SCAN single point with electric field gradients on a coarser k-mesh as a check (13 atoms, 432 k-points): 2.2 min on 4 vCPUs (Intel Xeon).", "r²SCAN single point (13 atoms, 432 k-points): 41 s on 16 vCPUs (Intel Xeon).", "Together these used 30 vCPU-minutes."]}}